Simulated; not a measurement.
{"formula": "CuReF6", "space_group": "P-1", "property": "effective masses", "method": {"name": "r²SCAN without spin–orbit coupling or phonons, as the bare bands' conductivity masses, averaged over each edge's carriers at 300 K", "program": "The DFT code and BoltzTraP2 26.3.1"}, "notes": ["A carrier's mass is the harmonic mean over directions.", "The distance to the next band is the least at one k-point, among the states within 0.1 eV of the edge.", "Spin–orbit coupling on its heavy atoms can change the masses markedly.", "The moments are held in their order, which a real crystal may have lost at 300 K. Another order, even of nearly the same energy, can halve or double a heavy mass.", "Values are capped at 50 mₑ. A heavier mass is only rough, and the interpolation's noise can make it far too light.", "The remaining notes are on the crystal's structure and ground state.", "The magnetic orders were compared without spin–orbit coupling, which is strong on Re, and can change which is lowest.", "r²SCAN can choose the wrong magnetic order, or give one to a crystal that really has none."], "caution": "Some of these results are doubtful; see the notes after them.", "structure": {"cell": {"a": 4.949, "b": 5.03, "c": 5.38, "alpha": 63.91, "beta": 89.75, "gamma": 61.32}, "sites": [["Cu", "1a", 0, 0, 0], ["Re", "1f", 0.5, 0, 0.5], ["F", "2i", 0.1162, 0.1386, 0.2507], ["F", "2i", 0.248, 0.1469, 0.745], ["F", "2i", 0.4174, 0.4652, 0.2662]], "relaxed_in": "r²SCAN", "starting_structure": "a calculated one from the Alexandria database"}, "values": {"electron_mass_mₑ": 4.8, "electron_masses_by_direction_mₑ": {"at 17° from [10−1]": 2.2, "at 22° from [101]": 5.6, "normal to the ac plane": "over 50"}, "electron_density_of_states_mass_mₑ": 7.3, "effective_density_of_conduction_states_at_300_K_per_cm3": 4.9e+20, "distance_to_the_next_conduction_band_of_its_spin_eV": 1.68, "hole_mass_mₑ": 9.9, "hole_masses_by_direction_mₑ": {"at 10° from the normal to the ac plane": 6.4, "at 2° from a": 9.7, "at 10° from c": 23}, "hole_density_of_states_mass_mₑ": 13, "effective_density_of_valence_states_at_300_K_per_cm3": 1.1e+21, "distance_to_the_next_valence_band_of_its_spin_eV": 0.01}, "ground_state": {"method": "r²SCAN", "program": "dft", "energy_above_hull_meV_per_atom": 0, "magnetic_order": "antiferromagnetic"}, "notes_on_the_results": {"notes": ["Electrons: 2.22 mₑ at 17° from [10−1], 5.57 at 22° from [101] and 1600 normal to the ac plane, with a harmonic mean of 4.75. Their density-of-states mass, with all bands and valleys, is 7.27 mₑ. At the edge's own wavevector, the next band of its spin lies 1.89 eV higher. Among the states within 0.1 eV of the edge, that vertical distance falls to about 1.68 eV.", "The gap of these bands, 0.38 eV, is well under HSE06's, 2.18, but HSE06 can overstate the gaps of such compounds, so either may be the nearer.", "The magnetic cell is twice as large as the crystal's primitive cell. That folds the bands, so the next band can be the same one, brought from another wavevector.", "The remaining notes are on the crystal's structure and ground state.", "The crystal's relaxation began in space group R-3 with 8 atoms in the primitive cell, and didn't keep that symmetry.", "Without a U, the gap in r²SCAN of a compound with moments on an open d shell can be several times too narrow."], "on_the_method": {"known_error": "We have no test on magnets or on bands as narrow as its electrons' and holes', whose masses depend strongly on the functional, and whose real carriers often hop as small polarons."}}, "run_times": {"this_property": ["r²SCAN single point with band energies, 6 runs (16 atoms, 192 k-points, spin-polarised): from 17 s (bands at 1 k-point) to 61 s (bands at 320 k-points) on 16 vCPUs (Intel Xeon), summing to 4.0 min.", "BoltzTraP2, band interpolation and Boltzmann transport (16 atoms, 8 bands, 449 irreducible k-points): 10 s on 4 vCPUs (AMD EPYC).", "Together these used 65 vCPU-minutes."]}}